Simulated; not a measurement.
{"formula": "K3Mg2MnF9", "space_group": "P-3m1", "property": "effective masses", "method": {"name": "r²SCAN+U without spin–orbit coupling or phonons, as the bare bands' conductivity masses, averaged over each edge's carriers at 300 K", "program": "The DFT code and BoltzTraP2 26.3.1"}, "notes": ["A carrier's mass is the harmonic mean over directions.", "The distance to the next band is the least at one k-point, among the states within 0.1 eV of the edge.", "A density-of-states mass is that of one band with both spins which would hold as many carriers.", "The moments are held in their order, which a real crystal may have lost at 300 K. Another order, even of nearly the same energy, can halve or double a heavy mass.", "Values are capped at 50 mₑ. A heavier mass is only rough, and the interpolation's noise can make it far too light.", "These masses can depend strongly on the U, and with the same U two codes differed by a quarter in one of our tests. Real carriers in such a crystal may hop as small polarons, which are left out.", "The remaining notes are on the crystal's structure and ground state.", "In our tests on five chlorides and bromides, the gap in r²SCAN with a U was up to 1.5 eV too narrow. We have tested no fluoride, whose gap may be several eV too narrow.", "r²SCAN+U can choose the wrong magnetic order, or give one to a crystal that really has none."], "caution": "Some of these results are doubtful; see the notes after them.", "values": {"electron_mass_mₑ": 0.54, "electron_masses_by_direction_mₑ": {"in the ab plane": 0.54, "along c": 0.55}, "electron_density_of_states_mass_mₑ": 0.34, "effective_density_of_conduction_states_at_300_K_per_cm3": 4.9e+18, "conduction_bottom_at": "Γ", "distance_to_the_next_conduction_band_of_its_spin_eV": 2.86, "distance_to_the_conduction_bottom_of_the_other_spin_eV": 0.34, "hole_mass_mₑ": 18, "hole_masses_by_direction_mₑ": {"in the ab plane": 13, "along c": "over 50"}, "hole_density_of_states_mass_mₑ": 21, "effective_density_of_valence_states_at_300_K_per_cm3": 2.3e+21, "valence_top_at": "A", "distance_to_the_next_valence_band_of_its_spin_eV": 0.0, "distance_to_the_valence_top_of_the_other_spin_eV": 2.88}, "structure": {"cell": {"a": 5.723, "c": 7.023}, "sites": [["K", "1a", 0, 0, 0], ["K", "2d", "1/3", "2/3", 0.3344], ["Mg", "2d", "1/3", "2/3", 0.841], ["Mn", "1b", 0, 0, 0.5], ["F", "3e", 0.5, 0, 0], ["F", "6i", 0.1718, 0.8282, 0.675]], "relaxed_in": "r²SCAN+U (U = 1.7 eV on Mn)", "starting_structure": "a calculated one from the Alexandria database"}, "ground_state": {"method": "r²SCAN+U", "program": "dft", "energy_above_hull_meV_per_atom": 1, "magnetic_order": "ferromagnetic", "kind_of_order_is_decided_in_this_method": false}, "notes_on_the_results": {"notes": ["Holes, whose edge lies at A: 12.8 mₑ in the ab plane and 180 along c, with a harmonic mean of 18.5. Their density-of-states mass, that of one band with both spins which would hold as many carriers as all their valleys do, is 20.6 mₑ. Two bands of one spin meet at the edge, to within 5 meV. The other spin's edge lies about 2.88 eV lower.", "The remaining notes are on the crystal's structure and ground state.", "The magnetic order is undecided, since the lowest states are too close to rank with confidence.", "The gap depends on the order: in r²SCAN+U and on the same k-points, another state, with opposed spins and no net moment, has a gap that is 0.16 eV wider."], "on_the_method": {"known_error": "We have no test on magnets or on bands as narrow as its holes', whose masses depend strongly on the functional and the U, and whose real carriers often hop as small polarons."}}, "run_times": {"this_property": ["r²SCAN+U single point with band energies, 6 runs (15 atoms, 288 k-points, spin-polarised): from 7 s (bands at 1 k-point) to 36 s (bands at 320 k-points) on 16 vCPUs, summing to 2.2 min.", "BoltzTraP2, band interpolation and Boltzmann transport (15 atoms, 4 bands, 284 irreducible k-points): 5 s on 4 vCPUs (Intel Xeon).", "Together these used 36 vCPU-minutes."]}}